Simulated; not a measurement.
{"formula": "La2CuAl3", "space_group": "P6_3/mmc", "property": "plasma frequency and Fermi velocity", "method": {"name": "r²SCAN", "program": "The DFT code and BoltzTraP2 26.3.1", "known_error": "In our tests on 28 metals, its plasma frequencies missed the measured ones by 13% in the median and were mostly too high, most of all in the magnets Fe and FeSn, at 1.7 and 2.6 times the measured."}, "notes": ["BoltzTraP2 interpolated the bands from 1100 irreducible k-points. The sums over the Fermi surface are at 300 K, without spin–orbit coupling. The plasma frequency is Drude's, unscreened. All electrons are taken to have one mean free path λ, which isn't calculated. Correlations that make electrons heavier are left out."], "structure": {"cell": {"a": 5.801, "c": 8.777}, "sites": [["La", "4f", "1/3", "2/3", 0.0761], ["Cu", "2a", 0, 0, 0], ["Al", "6h", 0.8375, 0.675, 0.25]], "relaxed_in": "r²SCAN", "starting_structure": "a calculated one from the Alexandria database"}, "values": {"plasma_frequency_eV": 3.18, "rms_fermi_velocity_1e5_m_per_s": 4.11, "resistivity_times_mean_free_path_1e-16_ohm_m2": 21.7, "lowest_plasma_frequency_eV": 2.84, "highest_plasma_frequency_eV": 3.76, "resistivity_times_mean_free_path_along_best_axis_1e-16_ohm_m2": 15.6, "resistivity_times_mean_free_path_along_worst_axis_1e-16_ohm_m2": 26.9}, "ground_state": {"method": "r²SCAN", "program": "dft", "energy_above_hull_meV_per_atom": 37, "magnetic_order": "none"}, "notes_on_the_results": {"notes": ["The plasma frequency is 2.84 eV in the ab plane and 3.76 along c, with a root mean square of 3.18. On their own k-mesh, these sums have 0.49 states per eV and atom at the Fermi level.", "The resistivity times λ is 26.9 × 10⁻¹⁶ Ω m² in the ab plane and 15.6 along c, with a harmonic mean of 21.7."]}, "run_times": {"this_property": ["r²SCAN single point with band energies (12 atoms, 245 k-points, bands at 40 k-points): 17 s on 4 vCPUs (AMD EPYC).", "r²SCAN single point with band energies, 8 runs (12 atoms, 245 k-points): from 8 s (bands at 180 k-points) to 37 s (bands at 1,100 k-points) on 16 vCPUs, summing to 2.4 min.", "BoltzTraP2, band interpolation and Boltzmann transport, 5 runs (12 atoms, 8 bands): from 3 s (40 irreducible k-points) to 10 s (1,100 irreducible k-points) on 4 vCPUs (AMD EPYC), summing to 25 s.", "Together these used 42 vCPU-minutes."]}}